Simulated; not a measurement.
{"formula": "Cs2SnBr6", "space_group": "Fm-3m", "property": "the gap's shift by zero-point motion and by warming, and its slope", "method": {"name": "the gap with temperature, starting from the crystal as relaxed in r²SCAN+rVV10", "program": "VASP 6.6.1; our DFT code; the learned potential PET-OMAD", "settings": {"functional": "r2SCAN"}, "run_in": "r²SCAN", "in_general": "Second-order perturbation theory (Allen, Heine and Cardona, non-adiabatic) shifts the ground state's band edges by PBEsol's or r²SCAN's harmonic phonons, corrected for long polar waves. Thermal expansion comes from a learned potential, which relaxes the crystal itself, and its effect from the ground state's method. Anharmonicity, spin–orbit coupling and excitons are omitted. PBE's zero-point shifts mostly lie within 25% of measured ones (Miglio and others, 2020), and slopes are usually too gentle. A run that names no functional takes r²SCAN where the tool allows that for the crystal, and otherwise PBEsol. In our tests on 15 crystals, r²SCAN's zero-point shifts were 40% over measured ones at the median. PBEsol's shifts are ABINIT's or Quantum ESPRESSO 7.5's, with our own pseudopotentials. r²SCAN's are VASP's, from displaced supercells. Our scripts join the sums and work out α, the expansion, supercells' force constants and, outside ABINIT, the longest waves."}, "values": {"zero-point_shift_of_the_gap_with_r²SCAN's_phonons_in_meV": null, "shift_of_the_gap_at_300_K_from_the_static_crystal's_with_r²SCAN's_phonons_in_meV": null, "change_of_the_gap_with_temperature_near_300_K_with_r²SCAN's_phonons_in_meV/K": null, "change_of_the_gap_with_temperature_near_300_K_at_a_fixed_lattice_with_r²SCAN's_phonons_in_meV/K": -0.984, "zero-point_shift_of_the_gap_at_a_fixed_lattice_with_r²SCAN's_phonons_in_meV": -145, "shift_of_the_gap_at_300_K_at_a_fixed_lattice_with_r²SCAN's_phonons_in_meV": -375, "band_gap_at_300_K_with_r²SCAN's_phonons_in_eV": null, "Fröhlich_coupling_α_of_the_more_strongly_coupled_carrier_with_r²SCAN's_phonons": 4.8}, "structure": {"cell": {"a": 10.778}, "sites": [["Cs", "8c", 0.25, 0.25, 0.25], ["Sn", "4a", 0, 0, 0], ["Br", "24e", 0.2434, 0, 0]], "relaxed_in": "r²SCAN+rVV10", "starting_structure": "a calculated one from the Materials Project"}, "notes_on_the_results": {"notes": ["The gap with temperature, by the non-adiabatic theory of Allen, Heine and Cardona in VASP, with r²SCAN's electrons and harmonic phonons in the ground state's own cell. Between the ground state's band edges this calculation has a gap of 1.69 eV.", "At a fixed lattice, zero-point motion moves the valence edge (at Γ) by +87 meV and the conduction edge (at Γ) by −59, and so the gap by −145. At 300 K these are +228, −148 and −375 meV.", "For comparison, the long-range field of polar phonons alone would bind a hole by 73 meV (α = 4.8, with ⟨√m⟩² = 1.7 electron masses), and an electron by 34 meV (α = 2.3, with ⟨√m⟩² = 0.37 electron masses). That is Fröhlich's αħω, with ε∞ = 3.4, ε₀ = 5.7 and a mean polar phonon of 15 meV. The Born charges and ε∞ are by perturbation theory in our DFT code, with r²SCAN.", "The phonons' mean energy is 12 meV. The atoms' root mean square displacements along one axis at 0 and 300 K are, in pm: Br 5.4 and 15.9; Sn 4.0 and 12.9; Cs 5.1 and 16.6.", "The thermal expansion is left out, since in the learned potential PET-OMAD, which relaxes the structure in place of DFT, some modes change so steeply with strain that the approximation fails by 300 K, as it does near a soft mode or in a very anharmonic crystal. Taken at face value it gives a mean linear coefficient of 61.7 × 10⁻⁶/K.", "Without the expansion there are no totals. At a fixed lattice, the gap changes by −0.984 meV/K near 300 K.", "The phonons were calculated in one supercell, of 72 atoms and with one wave vector for its electrons, and interpolated to a mesh of 12×12×12, with a correction for longer polar waves. Halving that mesh moves the shifts at 0 and 300 K by 35 and 9 meV, and the slope by 0.19 meV/K, so they are rough. The sum's broadening, of 20 meV, makes the polar phonons' part of the slope a tenth or two too steep."]}, "run_times": {"this_calculation": ["Our DFT code, r²SCAN single point (9 atoms, 4×4×4 k-mesh): 9 s on 4 vCPUs (AMD EPYC).", "Our DFT code, r²SCAN DFPT permittivity and Born charges with their ground state (9 atoms, 4×4×4 k-mesh, further k-points of its own for the field's response): 35 s on 4 vCPUs (AMD EPYC).", "The learned potential PET-OMAD, relaxation, and quasi-harmonic phonons in supercells (9-atom unit cell): 31 s on 4 vCPUs (AMD EPYC)."]}}